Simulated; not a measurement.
{"formula": "Mn3ReO6", "space_group": "P1", "property": "magnetic moments under pressure", "method": {"name": "r²SCAN+U (U = 1.7 eV on Mn), from cells of slightly less and more volume with the shape and atoms relaxed, at 0 K", "program": "dft", "known_error": "In our tests of r²SCAN on three strongly magnetic metals, the net moment's fall with pressure was within 12% of the measured one in two of them, but three times too small in YFe₂, and in 29 crystals whose d ln m/d ln V was 1 or more, another meta-GGA found no magnetic order in half, and typically differed by a factor of two in the rest."}, "notes": ["The values leave out spin–orbit coupling.", "The remaining notes are on the crystal's structure and ground state.", "The magnetic orders were compared without spin–orbit coupling, which is strong on Re, and can change which is lowest.", "r²SCAN+U can choose the wrong magnetic order, or give one to a crystal that really has none."], "caution": "Some of these results are doubtful; see the notes after them.", "structure": {"cell": {"a": 5.293, "b": 5.376, "c": 7.735, "alpha": 89.73, "beta": 89.6, "gamma": 89.87}, "sites": [["Mn", "1a", 0, 0, 0], ["Mn", "1a", 0.0014, 0.9137, 0.4862], ["Mn", "1a", 0.4803, 0.5047, 0.9852], ["Mn", "1a", 0.4841, 0.4125, 0.5009], ["Mn", "1a", 0.4945, 0.9624, 0.7403], ["Mn", "1a", 0.99, 0.4515, 0.2383], ["Re", "1a", 0.4999, 0.9465, 0.2339], ["Re", "1a", 0.9854, 0.4634, 0.7361], ["O", "1a", 0.1086, 0.5326, 0.4964], ["O", "1a", 0.1377, 0.7652, 0.798], ["O", "1a", 0.2, 0.7564, 0.1628], ["O", "1a", 0.3003, 0.2935, 0.79], ["O", "1a", 0.3326, 0.2321, 0.158], ["O", "1a", 0.379, 0.0272, 0.4677], ["O", "1a", 0.6216, 0.8838, 0.9966], ["O", "1a", 0.6377, 0.6384, 0.3017], ["O", "1a", 0.6793, 0.6376, 0.675], ["O", "1a", 0.8176, 0.1036, 0.2835], ["O", "1a", 0.8358, 0.1697, 0.6568], ["O", "1a", 0.8666, 0.3875, 0.9677]], "relaxed_in": "r²SCAN+U (U = 1.7 eV on Mn)", "starting_structure": "a calculated one from the Materials Project"}, "values": {"log_moment_slope_with_log_volume": null, "hydrostatic_bulk_modulus_GPa": null}, "ground_state": {"method": "r²SCAN+U", "program": "dft", "energy_above_hull_meV_per_atom": 31, "magnetic_order": "ferrimagnetic", "kind_of_order_is_decided_in_this_method": false}, "notes_on_the_results": {"notes": ["Under pressure the structure rearranges, with atoms moving by up to 0.18 Å, so the numbers that follow may be far off, and don't count as results. With 2% less and more volume (steps of 0.02 in ln V), and the shape and atoms relaxed, in the same magnetic order, the pressure changes by +2.95 and −2.71 GPa, which is a bulk modulus of 141 GPa. Each 1% of volume changes a by 0.44%, b by 0.24% and c by 0.32%, and the angles too. The integral of the spin density's size, which is 1.51 μB per atom, changes by −0.78% when squeezed and by +0.51% when stretched, so d ln m/d ln V is 0.32. The net moment doesn't change.", "Its elastic constants didn't settle whether the structure is mechanically stable, and these results are for it with its symmetry kept.", "The remaining notes are on the crystal's structure and ground state.", "The crystal's relaxation began in space group P2_1/c with 20 atoms in the primitive cell, and didn't keep that symmetry.", "The magnetic order is undecided, since the lowest states are too close to rank with confidence.", "The crystal comes out as a metal with its U, which suits insulators: a U favours moments, and an order of charges or orbitals that would open a gap can be missed."]}, "run_times": {"this_property": ["r²SCAN+U relaxation in a fixed cell, 11 runs (20 atoms, 392 k-points, spin-polarised): from 2.4 min (7 steps) to 9.6 min (13 steps) on 16 vCPUs (AMD EPYC), summing to 72 min."]}}